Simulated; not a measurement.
{"formula": "Pd6InTe2", "space_group": "P-62m", "property": "orbital make-up of the electronic states", "method": {"name": "r²SCAN, with Löwdin's projections of the states", "program": "our DFT code", "known_error": "In our tests on 61 crystals, our DFT code and VASP agreed within 0.05 eV on a centre and 1 point on a share nine times in ten, but another choice of orbitals often changes a share by 10 to 60% of itself, and typically moves a centre by 0.1 eV, or by 0.3 for an early metal's d and 0.7 for a metal's p."}, "notes": ["Our DFT code projects the states on free atoms' orbitals, made orthogonal by Löwdin's method, and our own script averages over energy, so counts and shares are approximate.", "A shell's centre is the mean energy of the middle 80% of its filled states, over all its element's atoms, and its marks are the means around their 10% and 90% points. Its count includes its share of the bonds, so a formally empty shell has one too.", "Energies are from the Fermi level, and states are counted down to −12 eV, or −17 for In 5s, In 5p, Te 5s and Te 5p. A shell may have gaps between its marks, so its centre is a mean and needn't be a level. Weight in a distant band can pull a mark far out, and the centre too.", "Densities of states are of both spins, and are converged to about 5%, except beside narrow peaks and in dips. Those at the Fermi level are averaged over about 0.1 eV, so beside a steep edge they take in its tail.", "The rest of the states lies in shells that aren't named, such as most elements' outer s, or in no orbital, as between the atoms. Most metals' empty p shells aren't projected on, so their neighbours' counts and shares take in part of that weight.", "These states are calculated without spin–orbit coupling, which would split In 5p and Te 5p."], "structure": {"cell": {"a": 7.127, "c": 3.68}, "sites": [["Pd", "3f", 0.3895, 0, 0], ["Pd", "3g", 0.729, 0, 0.5], ["In", "1a", 0, 0, 0], ["Te", "2d", "1/3", "2/3", 0.5]], "relaxed_in": "r²SCAN", "starting_structure": "a calculated one from the Alexandria database"}, "values": {"filled_shells": {"Pd 4d": {"electrons_per_atom": 9.3, "centre_eV": -2.97, "lower_mark_eV": -4.9, "upper_mark_eV": -1.6}, "In 5s": {"electrons_per_atom": 1.2, "centre_eV": -6.44, "lower_mark_eV": -8.0, "upper_mark_eV": -1.6}, "In 5p": {"electrons_per_atom": 2.0, "centre_eV": -3.6, "lower_mark_eV": -6.1, "upper_mark_eV": -1.1}, "Te 5s": {"electrons_per_atom": 1.7, "centre_eV": -12.5, "lower_mark_eV": -13.5, "upper_mark_eV": -4.8}, "Te 5p": {"electrons_per_atom": 4.0, "centre_eV": -4.84, "lower_mark_eV": -6.6, "upper_mark_eV": -0.9}}, "states_at_the_fermi_level_per_eV_per_atom": 0.38, "mean_states_per_eV_per_atom_in_ranges_from_the_fermi_level": {"−1.5 to 0 eV": 0.45, "−0.3 to 0 eV": 0.4, "0 to 0.3 eV": 0.44, "0 to 1.5 eV": 0.39}, "shares_at_the_fermi_level_percent": {"Pd 4d": 49, "Te 5p": 30, "In 5p": 8, "Te 5s": 4, "In 5s": 2, "the rest": 8}, "states_at_the_fermi_level_per_eV_per_atom_of_its_element": {"Pd 4d": 0.27, "In 5s": 0.055, "In 5p": 0.26, "Te 5s": 0.066, "Te 5p": 0.5}}, "ground_state": {"method": "r²SCAN", "program": "our DFT code", "energy_above_hull_meV_per_atom": 94, "magnetic_order": "none"}, "notes_on_the_results": {"notes": ["Within 1.5 eV of the Fermi level the density of states, per eV and atom and averaged over about 0.1 eV, is highest (0.82) at the lower end of that range. Within 1.5 eV of the Fermi level it is lowest (0.21) at +0.55 eV."]}, "run_times": {"this_property": ["Our DFT code, r²SCAN single point with density of states (9 atoms, 360 k-points, 2,178-point k-mesh for the density of states): 51 s on 16 vCPUs (Intel Xeon)."]}}